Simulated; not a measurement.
{"formula": "Hf8RhCu3", "space_group": "P4/mmm", "property": "orbital make-up of the electronic states", "method": {"name": "r²SCAN, with Löwdin's projections of the states", "program": "our DFT code", "known_error": "In our tests on 61 crystals, our DFT code and VASP agreed within 0.05 eV on a centre and 1 point on a share nine times in ten, but another choice of orbitals often changes a share by 10 to 60% of itself, and typically moves a centre by 0.1 eV, or by 0.3 for an early metal's d and 0.7 for a metal's p."}, "notes": ["Our DFT code projects the states on free atoms' orbitals, made orthogonal by Löwdin's method, and our own script averages over energy, so counts and shares are approximate.", "A shell's centre is the mean energy of the middle 80% of its filled states, over all its element's atoms, and its marks are the means around their 10% and 90% points. Its count includes its share of the bonds, so a formally empty shell has one too.", "Energies are from the Fermi level, and states are counted down to −12 eV, or −17 for Hf 5d. A shell may have gaps between its marks, so its centre is a mean and needn't be a level. Weight in a distant band can pull a mark far out, and the centre too.", "Densities of states are of both spins, and are converged to about 5%, except beside narrow peaks and in dips. Those at the Fermi level are averaged over about 0.1 eV, so beside a steep edge they take in its tail.", "The rest of the states lies in shells that aren't named, such as most elements' outer s, or in no orbital, as between the atoms. Most metals' empty p shells aren't projected on, so their neighbours' counts and shares take in part of that weight.", "These states are calculated without spin–orbit coupling, which would split Hf 5d."], "structure": {"cell": {"a": 3.187, "c": 21.961}, "sites": [["Hf", "2g", 0, 0, 0.1702], ["Hf", "2g", 0, 0, 0.3273], ["Hf", "2h", 0.5, 0.5, 0.0764], ["Hf", "2h", 0.5, 0.5, 0.4216], ["Rh", "1a", 0, 0, 0], ["Cu", "1b", 0, 0, 0.5], ["Cu", "2h", 0.5, 0.5, 0.2488]], "relaxed_in": "r²SCAN", "starting_structure": "a calculated one, made by putting other elements into a structure from the Materials Project or the Crystallography Open Database and relaxing it with the learned potential PET-OMat"}, "values": {"filled_shells": {"Hf 5d": {"electrons_per_atom": 3.1, "centre_eV": -1.85, "lower_mark_eV": -4.2, "upper_mark_eV": -0.5}, "Rh 4d": {"electrons_per_atom": 8.3, "centre_eV": -3.24, "lower_mark_eV": -4.5, "upper_mark_eV": -1.5}, "Cu 3d": {"electrons_per_atom": 9.6, "centre_eV": -3.46, "lower_mark_eV": -4.0, "upper_mark_eV": -2.5}}, "states_at_the_fermi_level_per_eV_per_atom": 0.46, "mean_states_per_eV_per_atom_in_ranges_from_the_fermi_level": {"−1.5 to 0 eV": 0.93, "−0.3 to 0 eV": 0.49, "0 to 0.3 eV": 0.52, "0 to 1.5 eV": 0.63}, "shares_at_the_fermi_level_percent": {"Hf 5d": 60, "Rh 4d": 10, "Cu 3d": 4, "the rest": 26}, "states_at_the_fermi_level_per_eV_per_atom_of_its_element": {"Hf 5d": 0.41, "Rh 4d": 0.56, "Cu 3d": 0.064}}, "ground_state": {"method": "r²SCAN", "program": "our DFT code", "energy_above_hull_meV_per_atom": 3, "magnetic_order": "none"}, "notes_on_the_results": {"notes": ["Within 1.5 eV of the Fermi level the density of states, per eV and atom and averaged over about 0.1 eV, is highest (1.58) at −0.70 eV. It stays above half of that from −1.33 to −0.38 eV. Within 1.5 eV of the Fermi level it is lowest (0.44) at +1.15 eV."]}, "run_times": {"this_property": ["Our DFT code, r²SCAN single point with density of states (12 atoms, 363 k-points, 1,323-point k-mesh for the density of states): 33 s on 16 vCPUs (AMD EPYC)."]}}